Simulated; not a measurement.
{"formula": "Tl3BS3", "space_group": "P2_1/m", "property": "point defect", "of": {"defect": "Be on B's site"}, "method": {"name": "HSE06 supercell at one k-point, with the atoms held where r²SCAN left them after a search in PBEsol, and corrected for its size", "program": "VASP 6.6.1, with our DFT code for the band gap and the permittivities, and pydefect 0.10.1 for the correction"}, "notes": ["Charges from +1 to −1 were calculated, in a supercell of 56 atoms whose images lie 11.9 Å apart. There, at one mean-value k-point, away from Γ, VASP relaxed nine defect structures with PBEsol, and then, with r²SCAN, the best at each charge that the defect held. A relaxation stops, often at its first step in the second functional, once it is predicted to gain under 4 meV more in the first or 8 meV in the second, and that gain is counted. One that runs out of steps may have up to 50 meV left. The size correction (after Kumagai and Oba) uses a static permittivity of 22 to 26 by axis.", "This Be has no valence electron left to give once the defect's charge is −1, so at +1 the further holes are on the host's atoms. Only the nearest neighbours are listed, so longer bonds may be left out.", "The remaining notes are on the crystal's structure and ground state.", "The gap in r²SCAN is typically 20 to 30% too narrow, by our tests.", "With spin–orbit coupling a gap in r²SCAN is usually too narrow, so it needn't be nearer the real one than the gap without."], "structure": {"cell": {"a": 5.581, "b": 9.807, "c": 6.716, "beta": 97.71}, "sites": [["Tl", "2e", 0.1675, 0.25, 0.0168], ["Tl", "4f", 0.2772, 0.5517, 0.6728], ["B", "2e", 0.6102, 0.25, 0.7393], ["S", "2e", 0.3252, 0.25, 0.5713], ["S", "4f", 0.2497, 0.5881, 0.178]], "relaxed_in": "r²SCAN", "starting_structure": "a measured one from the Crystallography Open Database"}, "values": {"host_band_gap_eV": 1.76, "stable_charges": [1, -1], "transition_levels": [{"charges": "+1/-1", "above_valence_band_eV": 0.26, "below_conduction_band_eV": 1.5}]}, "ground_state": {"method": "r²SCAN", "program": "our DFT code", "energy_above_hull_meV_per_atom": 0, "magnetic_order": "none"}, "notes_on_the_results": {"notes": ["VASP then ran HSE06 on three of the defect's structures and on the perfect cell, with the atoms held. Those are the states that were stable in r²SCAN or might become so, and the hybrid hasn't tested any other charge. The valence-band top is the perfect cell's highest level, moved by r²SCAN's step from its k-point to the true top, and the gap of 1.8 eV is HSE06's by our DFT code. These values leave out spin–orbit coupling, which narrows the ground state's gap by 0.13 eV.", "As the Fermi level rises through the gap, the defect's charge goes from +1 to −1. (+1/−1) lies 0.26 eV above the valence-band top and 1.50 eV below the conduction-band bottom. It takes more than one electron at once (negative U), and there the charge 0 lies 0.25 eV higher by a hydrogen-like estimate.", "Counting from the valence-band top, the study from r²SCAN's energies, in the same gap, has (+1/−1) at 0.12 eV.", "At a charge of −1, it has 3 S at 2.02 Å, where B had 3 S at 1.82 Å. At a charge of +1, it has 3 S at 1.89 to 1.99 Å, where B had 3 S at 1.82 Å, and lies 0.4 Å off the site, and one Tl atom has moved 0.8 Å away from the defect's site, and two S have formed a bond of 2.16 Å."], "on_the_method": {"known_error": "Only two deep acceptors' levels were checked, which were 0.06 and 0.13 eV deeper than measured."}}, "run_times": {"this_property": ["Our DFT code, r²SCAN single point (14 atoms, 36 k-points): 4 s on 4 vCPUs (AMD EPYC).", "Our DFT code, r²SCAN single point (14 atoms, 120 k-points): 9 s on 16 vCPUs (Intel Xeon).", "Our DFT code, HSE06 single point with band energies (14 atoms, 32 k-points, bands at 6 k-points): 3.9 min on 16 vCPUs (Intel Xeon).", "Our DFT code, r²SCAN single point with band energies (14 atoms, 72 k-points, bands at 4 k-points): 10 s on 4 vCPUs (AMD EPYC).", "Our DFT code, r²SCAN DFPT Γ-point phonons, permittivity and Born charges with their ground state (14 atoms, 40 k-points, further k-points of its own for the field's response): 85 s on 16 vCPUs (AMD EPYC).", "Our DFT code, r²SCAN DFPT Γ-point phonons with their ground state (14 atoms, 168 k-points): 70 s on 16 vCPUs (AMD EPYC).", "pydefect, finite-size charge corrections, 13 runs: 2 to 4 s each on 4 vCPUs (AMD EPYC), summing to 34 s.", "Its runs, timed or not, include those on the perfect crystal, and the semilocal search for the defect's structures."]}}